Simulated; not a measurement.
{"formula": "HfTaSe4", "space_group": "P2/m", "property": "one free layer's structure and bands, and the energy to peel it off the crystal", "method": {"name": "r²SCAN+rVV10", "program": "dft", "known_error": "In our tests its exfoliation energies lay within the wide scatter of measurements for three crystals and 35% under the one measurement for a fourth, and of gapless layers only graphene has been compared, whose work function it put 0.3 eV too low."}, "notes": ["The layer's values leave out spin–orbit coupling.", "The shortest contact between the crystal's layers is Se–Se.", "The layer was relaxed with about 14 Å of vacuum between its images, keeping its symmetry, and wasn't tested for distortions or unstable vibrations. Its cell is converged to about 0.3% by its stress, with any steps made between relaxations in fixed cells.", "The space group and the ground state are the bulk crystal's, as are the sizes of the errors in the later notes, though their warnings about the method hold for the layer too."], "caution": "Some of these results are doubtful; see the notes after them.", "structure": {"free_layer": {"layer_group_in_its_standard_setting": "p2/m11", "cell": {"a": 3.601, "b": 6.271, "gamma": 90.0}, "columns": ["element", "x", "y", "height_Å"], "atoms": [["Hf", 0.0, 0.0, 0.0], ["Ta", 0.5, 0.5, 0.0], ["Se", 0.5, 0.8255, -1.609], ["Se", 0.0, 0.3386, -1.594], ["Se", 0.0, 0.6614, 1.594], ["Se", 0.5, 0.1745, 1.609]], "relaxed_in": "r²SCAN+rVV10"}, "bulk_crystal": {"cell": {"a": 6.271, "b": 3.601, "c": 6.703, "beta": 107.57}, "sites": [["Hf", "1a", 0, 0, 0], ["Ta", "1e", 0.5, 0.5, 0], ["Se", "2m", 0.2581, 0, 0.7505], ["Se", "2n", 0.2558, 0.5, 0.2518]], "relaxed_in": "r²SCAN+rVV10", "starting_structure": "a calculated one from the Alexandria database"}}, "values": {"exfoliation_energy_meV_per_Å2": 19.6, "exfoliation_energy_meV_per_atom": 74, "exfoliation_energy_from_a_better_stacking_meV_per_Å2": 21.6, "layer_band_gap_eV": 0.0, "layer_states_at_fermi_level_per_eV_per_atom": 0.33, "layer_work_function_eV": 4.95, "layer_magnetic_order": "none", "layer_thickness_between_outermost_nuclei_Å": 3.22, "layer_strain_when_freed_percent": 0.0, "layer_spacing_in_the_crystal_Å": 6.39, "shortest_contact_between_layers_Å": 3.78}, "ground_state": {"method": "r²SCAN+rVV10", "program": "dft", "energy_above_hull_meV_per_atom": 52, "magnetic_order": "none"}, "notes_on_the_results": {"notes": ["By an estimate from runs of rigid layers, the crystal would gain 2.0 meV/Å² by sliding its layers to another stacking."]}, "run_times": {"this_property": ["r²SCAN+rVV10 single point, 11 runs (6 atoms): from 10 s to 29 s (both of those: 1,485 k-points) on 16 vCPUs, summing to 2.9 min.", "r²SCAN+rVV10 single point, 2 runs (6 atoms, 135 k-points, cell with vacuum): 14 to 51 s each on 4 vCPUs.", "r²SCAN+rVV10 relaxation in a fixed cell, 3 runs (6 atoms, 135 k-points, cell with vacuum, 4 steps): 9 to 12 s each on 16 vCPUs (AMD EPYC), summing to 31 s.", "r²SCAN+rVV10 single point with band energies (6 atoms, 135 k-points, bands at 168 k-points, cell with vacuum): 10 s on 16 vCPUs (AMD EPYC).", "Together these used 61 vCPU-minutes."]}}